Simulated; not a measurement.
{"formula": "Pd4Pt3P2", "space_group": "P-1", "property": "band gap", "method": {"name": "HSE06, without phonons or spin–orbit coupling, but for the values that name the coupling", "program": "dft", "known_error": "In our tests HSE06 closed several narrow gaps, of up to 0.3 eV, and an optical one of 0.75 eV. A zero can also be false where the real crystal has a lower symmetry."}, "structure": {"cell": {"a": 4.432, "b": 4.556, "c": 7.621, "alpha": 98.83, "beta": 103.77, "gamma": 105.84}, "sites": [["Pd", "2i", 0.25, 0.2152, 0.4598], ["Pd", "2i", 0.3431, 0.7527, 0.7797], ["Pt", "1a", 0, 0, 0], ["Pt", "2i", 0.2591, 0.6206, 0.1958], ["P", "2i", 0.1694, 0.2012, 0.7511]], "relaxed_in": "r²SCAN", "starting_structure": "a calculated one from the Alexandria database"}, "values": {"band_gap_eV": 0.0, "band_gap_with_spin_orbit_eV": 0.0}, "ground_state": {"method": "r²SCAN", "program": "dft", "energy_above_hull_meV_per_atom": 38, "band_gap_eV": 0.0, "band_gap_with_spin_orbit_eV": 0.0, "magnetic_order": "none"}, "notes_on_the_results": {"notes": ["When HSE06 is made self-consistent with spin–orbit coupling, there is still no gap."]}, "run_times": {"this_property": ["HSE06 single point with band energies (9 atoms, 120 k-points, bands at 10 k-points): 32 s on 16 vCPUs (AMD EPYC).", "r²SCAN+SOC single point with band energies (9 atoms, 216 k-points, with a search for the band edges over many further k-points): 22 s on 16 vCPUs (AMD EPYC).", "HSE06+SOC single point with band energies (9 atoms, 120 k-points, bands at 4 k-points): 2.5 min on 32 vCPUs (AMD EPYC).", "Together these used 93 vCPU-minutes."]}}